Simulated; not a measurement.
{"formula": "Li2Pb3Cl8", "space_group": "C2/m", "property": "spin–orbit splittings at the band edges", "method": {"name": "r²SCAN with spin–orbit coupling", "program": "dft", "known_error": "In our tests on 11 semiconductors with no atom heavier than tellurium, r²SCAN's split-off energies were typically 5% under the measured ones (in Carrier and Wei, arXiv:cond-mat/0403409), while its gaps are usually too narrow, and its spin splittings have had only one test against measurement (Sakano et al., arXiv:1205.3005)."}, "notes": ["The bands, and so the gap, were made self-consistent with spin–orbit coupling, with no atom moved.", "The crystal has an inversion, which with time reversal keeps every level twofold, so no band's spins are split.", "Coordinates of k are in the reciprocal axes of the conventional cell.", "The remaining notes are on the crystal's structure and ground state.", "Without spin–orbit coupling, the gap in r²SCAN+rVV10 of a halide of Tl or Pb is typically about 10% too narrow.", "With spin–orbit coupling a gap in r²SCAN+rVV10 is usually too narrow, so it needn't be nearer the real one than the gap without."], "values": {"r²SCAN_gap_without_the_coupling_eV": 3.78, "r²SCAN_gap_with_the_coupling_eV": 3.25, "valence_top_at": "zone-boundary point k = (1, 0, 0)", "conduction_bottom_at": "zone-boundary point k = (1, 0, 0)", "valence_spin_splitting_meV": 0, "valence_spin_splitting_coefficient_α_eV_Å": 0, "conduction_spin_splitting_meV": 0, "conduction_spin_splitting_coefficient_α_eV_Å": 0}, "structure": {"cell": {"a": 12.673, "b": 8.515, "c": 7.233, "beta": 112.32}, "sites": [["Li", "4i", 0.336, 0, 0.8843], ["Pb", "2a", 0, 0, 0], ["Pb", "4h", 0, 0.2672, 0.5], ["Cl", "4i", 0.1302, 0, 0.7451], ["Cl", "4i", 0.3662, 0, 0.233], ["Cl", "8j", 0.1277, 0.2586, 0.2448]], "relaxed_in": "r²SCAN+rVV10", "starting_structure": "a calculated one from the Alexandria database"}, "ground_state": {"method": "r²SCAN+rVV10", "program": "dft", "energy_above_hull_meV_per_atom": 86, "magnetic_order": "none"}, "notes_on_the_results": {"notes": ["Without the coupling, the valence edge at the zone-boundary point k = (1, 0, 0) has three levels within 270 meV. With it, the second pair of levels there lies 215 meV lower than the first, and the third 269 meV lower. The closest fit to one threefold level has a split-off energy of 25 meV. That doesn't count as a value, since unrelated levels can fit so small an energy by chance.", "Without the coupling, the conduction edge isn't a threefold level that lies clear of the other bands, so it gets no split-off energy."]}, "run_times": {"this_property": ["r²SCAN single point (13 atoms, 30 k-points): 13 s on 4 vCPUs (Intel Xeon).", "r²SCAN single point (13 atoms, 5×5×5 k-mesh): 11 s on 16 vCPUs (Intel Xeon).", "r²SCAN single point with band energies (13 atoms, 30 k-points, bands at 76 k-points): 11 s on 16 vCPUs (Intel Xeon).", "r²SCAN single point with band energies (13 atoms, 30 k-points, bands at 18 k-points): 18 s on 4 vCPUs (Intel Xeon).", "r²SCAN+SOC single point with band energies (13 atoms, 30 k-points, with a search for the band edges over many further k-points): 18 s on 16 vCPUs (Intel Xeon).", "Together these used 13 vCPU-minutes."]}}